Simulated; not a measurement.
{"subject": "Segregation of H as an interstitial to the (011) twin boundary of NiSi (MnP type)", "series": ["Guests as interstitials at the (011) twin boundary of NiSi (MnP type), in which the guest changes", "H as an interstitial at the grain boundaries of NiSi (MnP type), in which the boundary changes"], "method": "Plane-wave PAW r²SCAN, at a cutoff of 510 eV, with no spin–orbit coupling, zero-point energy or entropy. The periodic cell has 160 sites and one guest for every 0.66 nm² of the boundary, 8.3 Å from its images. Its size is fixed, and its second boundary, whose atoms are held, is 14.4 Å away. The learned potential PET-MAD proposed forms at the boundary from 59 starts. r²SCAN relaxed 8 of those forms, mostly the likeliest to be lowest. The perfect crystal, in a cell of 96 sites, was searched likewise. Throughout, the perfect crystal included, the guest is an added atom. It may prefer another sort of site, which isn't compared here. A guest beside a vacancy wasn't tried, and a large one may lie lower there. Relaxations ran to 0.015 eV/Å, looser than the program's default, on 6 k-points with a Gaussian smearing of 0.25 eV. Each energy is a single point on 31 k-points, at a smearing of 0.15 eV, with a search for lower electronic states, extrapolated to no smearing. In those the program solves a few k-points and interpolates to the rest, which isn't its default, and the search's trials take a coarser mesh. The other cells' meshes are about as dense. The other methods are such single points on r²SCAN's lowest structures, scaled to their own volume of NiSi: PBEsol (480 eV, lengths × 0.9978) and RPBE (480 eV, lengths × 1.0162). Neighbours are an element's atoms up to 1.25 times as far as its nearest. A segregation energy is a form's energy less that of the guest's lowest form in the perfect crystal, so a negative one means that the boundary binds it. Whether the guest would dissolve or precipitate isn't tested.", "known_errors": "In our tests on 6 cases in conducting compounds, twice the area moved the lowest segregation energy by 0.03 eV on average (3% of the mean size, and at most 0.05 eV), and the change in the work of separation by 0.02 eV on average (2% of the mean size, and at most 0.03 eV). Harder searches on other potentials found a form over 0.05 eV lower, in the bulk or at the boundary, in 1 of 20 random cases, and on the faces in 1 of 20. The wider cells were of NiAl, RuAl and TiN, the searches were in those, ZrN and TaN, and neither had a silicide or an antisite. An added guest in a conducting compound has many forms. ", "lab_check": "Too few measurements could be compared to pass or fail our segregation energies in conducting compounds. Against the only one, a loosely measured free energy in NiAl, r²SCAN bound the guest too strongly, by 438% of the measured size.", "clean_boundary": {"method": "r²SCAN", "crystal": "MnP type", "disorientation_deg": 62.13, "energy_J_m2": 0.279, "excess_volume_A": 0.04, "work_of_separation_J_m2": 3.16, "roomiest_hole_radius_A": 1.95, "roomiest_hole_radius_in_the_bulk_A": 1.93, "repeat_in_coincidence_cells": 1, "found_by": "A search of 854 trials on interatomic potentials, ranked by the learned PET-MAD, varied the grains' slide, the boundary's number of atoms and its repeat, at the crystal's composition. r²SCAN relaxed the lowest candidates, and this is the lowest of those that ended soundly, or the simplest that ties with it."}, "in_the_perfect_crystal": [{"form": "interstitial", "r²SCAN": {"nearest_site_of_the_clean_cell_A": 1.66, "guest_to_neighbours_A": {"Ni": [1.67, 1.74, 1.74], "Si": [1.9, 1.99]}, "guest_Voronoi_volume_A3": 7.3, "largest_move_of_the_host_A": 0.15, "guest_Bader_charge_e": -0.29}}, {"form": "interstitial", "r²SCAN": {"nearest_site_of_the_clean_cell_A": 1.58, "guest_to_neighbours_A": {"Ni": [1.59, 1.6], "Si": [1.82, 1.82]}, "guest_Voronoi_volume_A3": 7.4, "largest_move_of_the_host_A": 0.17, "guest_Bader_charge_e": -0.45, "above_the_lowest_eV": 0.24}}], "at_the_boundary": [{"form": "interstitial, 1.8 Å from the plane", "such_places_per_nm2": 12.05, "r²SCAN": {"nearest_site_of_the_clean_cell_A": 1.66, "guest_to_neighbours_A": {"Ni": [1.67, 1.74, 1.9], "Si": [1.84, 2.09]}, "guest_Voronoi_volume_A3": 7.8, "largest_move_of_the_host_A": 0.2, "guest_Bader_charge_e": -0.31, "segregation_energy_eV": -0.12}}, {"form": "interstitial, 1.0 Å from the plane", "such_places_per_nm2": 12.05, "r²SCAN": {"nearest_site_of_the_clean_cell_A": 1.59, "guest_to_neighbours_A": {"Ni": [1.67, 1.71, 1.75], "Si": [1.91, 2.27, 2.32]}, "guest_Voronoi_volume_A3": 7.6, "largest_move_of_the_host_A": 0.12, "guest_Bader_charge_e": -0.28, "segregation_energy_eV": -0.1}}, {"form": "interstitial, 0.6 Å from the plane", "such_places_per_nm2": 12.05, "r²SCAN": {"nearest_site_of_the_clean_cell_A": 1.4, "guest_to_neighbours_A": {"Ni": [1.58, 1.6], "Si": [1.78, 2.11]}, "guest_Voronoi_volume_A3": 8.3, "largest_move_of_the_host_A": 0.34, "guest_Bader_charge_e": -0.33, "segregation_energy_eV": 0.03}}, {"form": "interstitial, 0.9 Å from the plane", "such_places_per_nm2": 12.05, "r²SCAN": {"nearest_site_of_the_clean_cell_A": 1.56, "guest_to_neighbours_A": {"Ni": [1.59, 1.61], "Si": [1.78, 1.86]}, "guest_Voronoi_volume_A3": 7.5, "largest_move_of_the_host_A": 0.19, "guest_Bader_charge_e": -0.46, "segregation_energy_eV": 0.11}}], "lowest_form": {"segregation_energy_eV": {"r²SCAN": -0.12, "PBEsol": -0.11, "RPBE": -0.11}, "agreement": "The methods agree on the sign. In r²SCAN, PBEsol and RPBE the boundary binds the guest. They span 0.01 eV, or 8% of the largest."}, "cohesion": {"method": "The cell is parted at the weakest cut that was found for the clean boundary (others may be as weak) by 13 Å of vacuum, with a dipole correction, and relaxed. The change in the work of separation is the guest's energy on the faces less that in its lowest form at the boundary (Rice and Wang's measure), so a positive one strengthens it and a negative one embrittles it. This is ideal brittle parting, with no plasticity, and it matters only as far as the guest gathers there. r²SCAN relaxed 3 of the potential's forms on the faces.", "lab_check": "Too few measurements could be compared to pass or fail our changes to cohesion in conducting compounds. r²SCAN had the right sign for 0 of 2 guests that mechanical tests find to strengthen NiAl's boundaries, or for 2 of 2 with the guest left where the cut finds it. No other compound was checked.", "with_the_guest_in_its_lowest_form_on_or_just_under_either_face": {"form": "added, 1.5 Å beyond the outermost plane of a face that ends in Si", "r²SCAN": {"guest_to_neighbours_A": {"Si": [1.49]}, "largest_move_of_the_host_A": 0.1, "guest_Bader_charge_e": -0.67, "change_in_work_function_eV": -0.04, "segregation_energy_eV": -1.82}, "change_in_work_of_separation_eV_per_guest": {"r²SCAN": -1.7, "PBEsol": -1.42, "RPBE": -1.58}, "at_this_coverage": {"r²SCAN": {"J_m2": -0.41, "percent_of_the_clean_work": -13.0}}, "agreement": "The methods agree on the sign. In r²SCAN, PBEsol and RPBE it lowers the work of separation of the boundary. They span 0.28 eV, or 16% of the largest."}, "with_the_guest_left_where_that_cut_finds_it": "the same form"}, "structure": {"about": "The lowest form at the boundary, relaxed in r²SCAN, in Å, from the guest outwards. The boundary is normal to z.", "cell": [[5.111, 6.496, 0.0], [-5.111, 6.496, 0.0], [0.0, 0.0, 28.746]], "atoms": "H 0.00 0.00 0.00; Ni -0.05 1.43 0.86; Ni -0.11 -1.24 1.21; Si -1.83 0.15 0.21; Ni -0.04 0.30 -1.88; Si 0.84 -1.67 -0.93; Si 1.63 1.66 -0.90; Si 1.57 0.06 2.05; Ni 2.49 -0.33 -1.84; Ni 2.41 -1.81 0.88; Ni -2.62 -0.32 -1.81; Si -1.08 -3.14 0.11; Si -0.96 -1.61 -2.79; Ni -2.70 -1.82 0.89; Ni 2.50 1.99 1.24; Ni -0.07 2.91 -1.84; Si 3.46 0.11 0.13; Ni -2.62 2.01 1.26; Si -1.08 3.36 0.11; Si -1.00 1.66 2.98; Si -1.73 1.61 -2.80; Ni -0.04 -0.29 3.76; Si -1.72 -1.59 2.98; Si 0.83 -3.18 2.02; Si 0.84 3.30 2.02; Si -3.52 1.66 -0.90; Ni -0.08 -3.59 -1.85; Si 1.50 0.10 -3.81; Si -3.60 0.07 2.06; Ni 2.50 -2.95 -1.89; Ni -2.63 -2.93 -1.87; Si 3.36 1.63 -2.81; Ni -0.13 1.42 -4.54; Si 3.39 -1.60 2.98; Ni 2.52 0.29 4.13; Ni -2.60 0.29 4.12; Si 0.80 4.88 -0.88; Si 0.90 -3.15 -3.82; Ni -0.13 -2.96 4.11; Ni -0.04 -1.27 -4.91; Ni -0.03 -5.04 0.86; Si 0.91 3.34 -3.81; Si 0.84 1.60 4.89; Si -3.61 0.09 -3.79; Ni 2.44 2.96 3.76; Ni -0.12 5.23 1.24; Si 1.55 -1.66 4.89; Ni -0.12 3.54 4.11; Ni -2.68 2.96 3.77; Ni 2.55 -1.83 -4.53; Ni -2.57 -1.83 -4.54; Si -0.94 4.89 -2.80; Si -1.00 -4.84 2.97; Ni 2.45 1.97 -4.92; Ni -2.66 1.97 -4.91; Si -1.70 0.04 -5.68; Si -0.99 -0.04 5.85; Si -3.56 -1.66 4.89; Ni -0.08 -6.19 -1.84; Si -1.00 -3.21 -5.69; Si 3.42 0.04 -5.68; Si -1.00 3.29 -5.69; Ni -0.13 -5.08 -4.53; Si -1.73 3.20 5.85; Si 0.84 1.65 -6.64; Ni -0.04 -1.99 6.63; Si -1.72 -3.29 5.85; Si 0.83 -4.90 4.89; Si 1.57 -1.60 -6.63; Si 4.12 -0.04 5.86; Ni -0.03 5.22 -4.91; Ni 2.43 1.26 6.63; Ni -0.12 1.84 6.96; Ni -2.67 1.26 6.63; Ni -0.05 6.20 3.78; Ni -0.11 -0.30 -7.43; Ni 2.51 -1.40 6.96; Ni -2.60 -1.41 6.96; Si -3.54 -1.60 -6.64; Si 0.83 -0.11 7.76; Ni -0.04 4.50 6.63; Ni 2.44 0.28 -7.77; Ni -2.67 0.28 -7.76; Si 0.84 -4.85 -6.63; Ni -0.03 -2.97 -7.77; Ni -0.12 -4.65 6.97; Ni 2.52 2.94 -7.43; Ni -2.59 2.95 -7.43; Si 1.57 3.14 7.76; Ni -0.03 3.53 -7.77; Si 1.57 -3.36 7.76; Si -0.99 1.58 -8.54; Si -4.28 -0.11 7.76; Si -1.71 -1.66 -8.54; Si -1.01 -1.75 8.71; Si -1.70 1.50 8.71; Si 3.40 -1.67 -8.54; Si 3.41 1.50 8.71; Si 0.84 -0.05 -9.51; Ni -0.11 6.19 -7.43; Ni 2.44 -0.43 9.48; Ni -2.67 -0.43 9.48; Ni -0.14 0.12 9.86; Ni -0.04 2.82 9.48; Si -0.99 -4.91 -8.54; Si -1.01 4.74 8.71; Si 1.57 3.20 -9.51; Ni -0.04 -3.68 9.48; Si 1.57 -3.29 -9.51; Si -4.27 -0.05 -9.51; Ni -0.11 -1.99 -10.28; Ni 2.54 -3.13 9.86; Ni 2.52 1.25 -10.28; Ni -2.57 -3.13 9.86; Ni -2.59 1.25 -10.28; Ni -0.04 1.84 -10.62; Si 0.91 -1.80 10.59; Si 1.49 1.44 10.59; Ni 2.44 -1.41 -10.62; Ni -2.67 -1.41 -10.62; Ni 4.97 0.12 9.86; Ni -0.11 4.50 -10.28; Si -3.62 1.44 10.59; Si -0.98 -0.11 -11.41; Ni -0.04 -4.66 -10.62; Si 0.91 4.69 10.59; Si -1.76 -0.09 11.60; Si -1.72 3.14 -11.41; Si -1.72 -3.36 -11.41; Si -0.96 3.16 11.60; Si 3.35 -0.09 11.60; Si -0.96 -3.33 11.60; Si 4.13 -0.11 -11.41; Si 0.86 -1.75 -12.36; Si 1.55 1.50 -12.36; Ni -0.08 1.24 12.55; Ni -0.08 -1.36 12.55; Ni 2.48 1.88 12.55; Ni 2.48 -2.01 12.55; Si -3.56 1.50 -12.36; Ni -2.63 1.88 12.55; Ni -2.63 -2.01 12.55; Si 0.86 4.74 -12.36; Ni 2.52 -0.43 -13.13; Ni -2.59 -0.43 -13.13; Ni -0.12 2.81 -13.13; Ni -0.02 0.12 -13.52; Ni -0.08 5.13 12.55; Si 1.60 -0.09 13.50; Ni -0.08 -5.26 12.55; Ni -0.12 -3.68 -13.13; Si 0.80 3.16 13.50; Si 0.80 -3.33 13.50; Si -3.51 -0.09 13.50; Ni 2.42 -3.13 -13.52; Ni 2.42 3.36 -13.52; Si -1.07 -1.80 -14.24; Si -1.65 1.44 -14.24; Si 3.46 1.44 -14.24; Ni -0.02 -6.38 -13.52; Si -1.07 4.69 -14.24"}, "run_times": ["relaxations with the learned potential PET-MAD, which propose the guest's sites, 3 runs (96 to 160 atoms): 107 to 231 s each on 16 vCPUs (AMD EPYC, Intel Xeon).", "r²SCAN relaxation, 18 runs (96 to 161 atoms): 110 to 1,216 s each on 8 vCPUs (AMD EPYC, Intel Xeon).", "r²SCAN single point, with a search for lower electronic states, in the DFT code, 3 runs (96 to 97 atoms): 454 to 654 s each on 8 vCPUs (AMD EPYC).", "PBEsol stresses of the perfect crystal, for its lattice, in the DFT code (8 atoms): 54 s on 16 vCPUs (AMD EPYC).", "PBEsol single point, with a search for lower electronic states, in the DFT code, 2 runs (96 to 97 atoms): 291 to 303 s each on 8 vCPUs (AMD EPYC).", "RPBE stresses of the perfect crystal, for its lattice, in the DFT code (8 atoms): 49 s on 16 vCPUs (AMD EPYC).", "RPBE single point, with a search for lower electronic states, in the DFT code, 2 runs (96 to 97 atoms): 293 s each on 8 vCPUs (AMD EPYC).", "r²SCAN single point, with a search for lower electronic states, in the DFT code (160 atoms): 797 s on 16 vCPUs (AMD EPYC).", "r²SCAN single point, with a search for lower electronic states, in the DFT code, 6 runs (160 to 161 atoms): 41 to 81 s each on one H200.", "PBEsol single point, with a search for lower electronic states, in the DFT code, 4 runs (160 to 161 atoms): 26 to 33 s each on one H200.", "RPBE single point, with a search for lower electronic states, in the DFT code, 4 runs (160 to 161 atoms): 23 to 46 s each on one H200.", "r²SCAN relaxation, 5 runs (160 to 161 atoms): 15 to 22 s each on one H200."]}